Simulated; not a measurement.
{"formula": "C20H20Cl2MnN4O2", "space_group": "P-1", "property": "relaxed structure and formation energy", "method": {"name": "r²SCAN+rVV10", "program": "dft", "known_error": "On molecular and organic crystals with hydrogen in our tests, none with a Hubbard U, it put 14 formation energies 0.1 eV per atom below their measured enthalpies, and made volumes 5% too small, on average. Its competing phases and elements may have used any of our builds. Put on one zero, their energies agreed within 0.13 meV per atom in nine of ten, but about one magnetic run in fifty ended in another state."}, "notes": ["The hull is built from a list of measured and predicted phases of these elements, in the same method. Most of those were relaxed by a learned potential and then loosely by DFT, which in a few left the potential's cell as it was.", "In our tests the cohesive energies of 22 transition metals missed by 0.4 eV per atom on average, and a compound carries its elements' errors in proportion.", "The formation energy leaves out zero-point energy, which matters with so much hydrogen.", "The cohesive energy is relative to free atoms, and not to free molecules.", "An organic compound can lie far above the hull and still keep, since its bonds change only over high barriers.", "The groups are judged by their atoms' distances, and leave out bonds to metals.", "A label such as N1 counts that element's sites, in the structure's order.", "Our list of phases has no other structure of this formula, so none was compared.", "Its gap is called direct or indirect in the zone of the magnetic cell, which is twice as large as the crystal's primitive cell and folds its bands.", "Without a U, the gap in r²SCAN+rVV10 of a compound with moments on an open d shell can be several times too narrow.", "r²SCAN+rVV10 can choose the wrong magnetic order, or give one to a crystal that really has none."], "structure": {"cell": {"a": 6.654, "b": 8.466, "c": 8.891, "alpha": 83.54, "beta": 75.66, "gamma": 79.24}, "sites": [["N", "2i", 0.0855, 0.8323, 0.8106], ["N", "2i", 0.2703, 0.5634, 0.3043], ["H", "2i", 0.0706, 0.6352, 0.9675], ["H", "2i", 0.1102, 1.0141, 0.6363], ["H", "2i", 0.1787, 0.4346, 0.7708], ["H", "2i", 0.2098, 0.8316, 0.421], ["H", "2i", 0.2191, 0.752, 0.2051], ["H", "2i", 0.2961, 0.2853, 0.6046], ["H", "2i", 0.3548, 0.8793, 0.1146], ["H", "2i", 0.3344, 0.5195, 0.0738], ["H", "2i", 0.3994, 0.1029, 0.3897], ["H", "2i", 0.421, 0.2212, 0.1167], ["Mn", "1a", 0, 0, 0], ["C", "2i", 0.1057, 0.6734, 0.8445], ["C", "2i", 0.1236, 0.8845, 0.66], ["C", "2i", 0.1636, 0.5616, 0.7328], ["C", "2i", 0.179, 0.7821, 0.5405], ["C", "2i", 0.1996, 0.6153, 0.5755], ["C", "2i", 0.2591, 0.5011, 0.4518], ["C", "2i", 0.3033, 0.335, 0.486], ["C", "2i", 0.3282, 0.4631, 0.1904], ["C", "2i", 0.3622, 0.2323, 0.3659], ["C", "2i", 0.3768, 0.2967, 0.2141], ["O", "2i", 0.2159, 0.8495, 0.1314], ["Cl", "2i", 0.3093, 0.1348, 0.8639]], "relaxed_in": "r²SCAN+rVV10", "before_relaxation": {"source": "a measured one from the Crystallography Open Database", "space_group": "P-1", "cell": {"a": 6.8, "b": 8.644, "c": 8.924, "alpha": 84.51, "beta": 79.87, "gamma": 77.83}, "sites": [["N", "2i", 0.0842, 0.8285, 0.812], ["N", "2i", 0.2789, 0.5629, 0.3115], ["H", "2i", 0.093, 0.646, 0.943], ["H", "2i", 0.111, 0.968, 0.64], ["H", "2i", 0.18, 0.474, 0.759], ["H", "2i", 0.207, 0.819, 0.457], ["H", "2i", 0.258, 0.79, 0.194], ["H", "2i", 0.278, 0.29, 0.586], ["H", "2i", 0.333, 0.865, 0.115], ["H", "2i", 0.347, 0.502, 0.107], ["H", "2i", 0.383, 0.139, 0.396], ["H", "2i", 0.417, 0.244, 0.151], ["Mn", "1a", 0, 0, 0], ["C", "2i", 0.1041, 0.673, 0.8418], ["C", "2i", 0.1239, 0.8764, 0.6643], ["C", "2i", 0.1605, 0.5632, 0.7316], ["C", "2i", 0.1782, 0.7768, 0.5477], ["C", "2i", 0.1998, 0.6136, 0.5792], ["C", "2i", 0.2593, 0.5, 0.4566], ["C", "2i", 0.295, 0.3379, 0.4893], ["C", "2i", 0.3369, 0.4615, 0.201], ["C", "2i", 0.354, 0.2378, 0.3692], ["C", "2i", 0.3764, 0.2994, 0.224], ["O", "2i", 0.2329, 0.8558, 0.1325], ["Cl", "2i", 0.2816, 0.1381, 0.8714]]}}, "values": {"formation_energy_eV_per_atom": -0.225, "energy_above_hull_meV_per_atom": 184, "cohesive_energy_eV_per_atom": 4.96, "band_gap_eV": 1.26, "gap_is_direct": true, "least_direct_gap_eV": 1.26, "density_g_per_cm3": 1.66, "volume_Å3_per_atom": 9.7, "magnetic_order": "antiferromagnetic", "kind_of_order_is_decided_in_this_method": true, "net_moment_μB_per_formula_unit": 0.0, "covalent_groups_of_non_metals_per_formula_unit": {"C10H8N2": 2, "H2O": 2}, "dimensions_of_bonding": 0, "is_polar": false, "nearest_neighbours_Å": {"H–O": 0.98, "H–C": 1.08, "N–C": 1.33, "C–C": 1.38, "Mn–O": 2.21, "H–Cl": 2.27}, "neighbours": {"N1": "2 C at 1.33 and 1.34 Å (117° apart) and 1 Mn at 2.22 Å", "N2": "2 C at 1.33 and 1.35 Å (119° apart)", "H1, H2, H3, H4, H6, H8, H9 and H10": "1 C at 1.08 to 1.09 Å", "H5": "1 O at 0.99 Å, facing 1 N at 1.75 Å (O–H···N 168°)", "H7": "1 O at 0.98 Å, facing 1 Cl at 2.27 Å (O–H···Cl 159°)", "Mn": "2 O at 2.21 Å, 2 N at 2.22 Å and 2 Cl at 2.52 Å [MnO₂N₂Cl₂ octahedron, angles 86 to 94°]", "C1, C2 and C8": "1 H at 1.08 to 1.09 Å, 1 N at 1.33 to 1.34 Å and 1 C at 1.38 to 1.39 Å (N–C–C 123 to 124°)", "C3, C4, C7, C9 and C10": "1 H at 1.08 to 1.09 Å and 2 C at 1.38 to 1.40 Å (C–C–C 118 to 120°)", "C5": "3 C (2 at 1.40 and 1 at 1.48 Å)", "C6": "1 N at 1.35 Å and 2 C at 1.40 and 1.48 Å", "O": "2 H at 0.98 and 0.99 Å (105° apart) and 1 Mn at 2.21 Å", "Cl": "1 H at 2.27 Å (bonded to another atom) and 1 Mn at 2.52 Å"}, "lowest_mixture_of_other_formulas": [{"formula": "C", "share_of_atoms": 0.384}, {"formula": "NH4Cl", "space_group": "P-43m", "share_of_atoms": 0.245, "formation_energy_eV_per_atom": -0.706, "structure_is_from": "the Materials Project"}, {"formula": "CH4", "space_group": "I-43m", "share_of_atoms": 0.119, "formation_energy_eV_per_atom": -0.258, "structure_is_from": "the Materials Project"}, {"formula": "NH3", "space_group": "P2_13", "share_of_atoms": 0.109, "formation_energy_eV_per_atom": -0.365, "structure_is_from": "the Materials Project"}, {"formula": "NH3·H2O", "space_group": "Pbca", "share_of_atoms": 0.095, "formation_energy_eV_per_atom": -0.675}, {"formula": "Mn3O4", "space_group": "I4_1/amd", "share_of_atoms": 0.048, "formation_energy_eV_per_atom": -2.125}], "energy_above_that_mixture_meV_per_atom": 184}, "measured": ["The calculation began from the structure of COD 2200260 (Kruszynski et al., Acta Crystallographica E, 2001, doi:10.1107/S1600536801005840)."], "notes_on_the_results": {"notes": ["DFT reaches this structure both by itself and after a learned potential has taken the relaxation's first steps. No distortion of lower symmetry was looked for, except any that an order of spins or orbitals brings, so the crystal may be unstable against one.", "Its volume ends 6% smaller than in the measured structure from which it began. The calculation leaves out thermal and zero-point expansion.", "The strongest bonds, judged by their lengths, form separate MnC₂₀O₂N₄H₂₀Cl₂ groups, and the shortest contact between those is N–H at 1.75 Å. Between atoms other than H it is N–O at 2.73 Å.", "The formation energy is relative to N₂ molecules, H₂ molecules, antiferromagnetic δ-Mn (lower in r²SCAN+rVV10 than its usual form), graphite, O₂ molecules and Cl₂ molecules."]}, "run_times": {"relaxation_and_ground_state": ["The learned potential PET-OMat, first guess at the structure, which DFT may not use (49 atoms): 24 s on 4 vCPUs (Intel Xeon).", "r²SCAN+rVV10 single point, 16 runs (spin-polarised): from 7 s (49 atoms, 30 k-points, light settings) to 58 s (49 atoms, 96 k-points) on 16 vCPUs (AMD EPYC), summing to 4.5 min.", "r²SCAN+rVV10 relaxation, 7 runs (spin-polarised): from 9 s (49 atoms, 12 k-points, 2 steps) to 2.4 min (98 atoms, 48 k-points, 2 steps) on 16 vCPUs, summing to 5.5 min.", "r²SCAN+rVV10 single point with band energies, 2 runs (98 atoms, 48 k-points, spin-polarised): 96 s (bands at 45 k-points) and 2.3 min (bands at 96 k-points) on 16 vCPUs (AMD EPYC).", "Together these used 3.7 vCPU-hours."]}}